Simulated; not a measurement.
{"material": "amorphous Al₈₃Hf₁₇ oxynitride with 28% N", "family": "amorphous high-κ oxides", "design": {"base": "Al", "second": "Hf", "second_percent": 17, "third": null, "third_percent": 0, "fourth": null, "fourth_percent": 0, "nitrogen": 28}, "nominal_atomic_percent": {"Al": 34.72, "Hf": 7.11, "N": 16.29, "O": 41.88}, "method": "One cell of this glass, which learned potentials quenched from the melt and DFT then relaxed. One cell's values scatter about the glass's. Springs kept the hot anions from pairing. So fast a quench leaves more disorder than a real glass has, and the composition may really crystallise or unmix. VASP then calculated the cells in r²SCAN+rVV10 at one k-point, without spin. A cell counts as relaxed if no force is over 0.15 eV/Å. A learned potential proposes how the ions follow a strain or a field, and directions in which it slides are pinned. That can leave one cell's modulus a fifth too high. The moduli are Voigt's averages, an upper bound. Neighbours are counted within 1.32 times the cation's usual distance to its three nearest anions, and their means are over the cations. The mean bond length averages each kind of bond's median. The formation energy is from the elements' crystals and molecules, whose runs had their own cutoff and k-meshes, with no correction. The electrons' responses are plain r²SCAN's. The spectrum is of independent electrons on a finer mesh, with the empty bands raised by HSE06's shift. Tauc's line is fitted where α is 30,000 to 200,000 per cm, and no gap is given where it ends well below the cells' lowest transitions. The index is at 633 nm, from ε∞ in a finite field, with that spectrum's dispersion.", "check_against_measurements": {"summary": "Against measurements on dense films and bulk glasses of oxides and oxynitrides, this method's mean error, and its root-mean-square error in a change, were: density 1% low and 5% (45 cases); Young's modulus 18% low and 21% (29 cases); index 1% high and 3% (34 cases); dielectric constant κ 3% low and 37% (76 cases); Tauc gap 13% low and 23% (31 cases, and 1 with no value). Over amorphous materials of all sorts, they were 1% high and 2% for 50 bond lengths, and 1% high and 13% for 53 coordination numbers. No formation energy or thermal conductivity was compared.", "properties": {"density": {"bar": "met", "least_change_taken_as_resolved": "12%"}, "Young's modulus": {"bar": "missed, with an error in a change of 21% (23% among films), against a bar of 11% and 64% for predicting no change", "least_change_taken_as_resolved": "26%"}, "refractive index": {"bar": "missed, with an error in a change of 4.1% among films, against a bar of 3.5% and 19% for predicting no change", "least_change_taken_as_resolved": "7%"}, "dielectric constant κ": {"bar": "missed, with an error in a change of 37% (45% among films), against a bar of 15% and 90% for predicting no change", "least_change_taken_as_resolved": "57%"}, "Tauc gap": {"bar": "missed, with an error in a change of 23%, against a bar of 9% and 39% for predicting no change", "least_change_taken_as_resolved": "26%"}, "mean bond length": {"bar": "missed, with an error in a change of 2.7% among films, against a bar of 2% and 22% for predicting no change", "least_change_taken_as_resolved": "4%"}, "mean coordination number": {"bar": "missed, with an error in a change of 13% (15% among films), against a bar of 10% and 69% for predicting no change", "least_change_taken_as_resolved": "17%"}}}, "atoms_in_the_cell": {"Al": 34, "Hf": 7, "N": 16, "O": 41}, "density_g_per_cm3": 4.591, "youngs_modulus_gpa": 186.974, "mean_coordination": 4.61, "mean_bond_length_angstrom": 1.895, "formation_energy_ev_per_atom": -2.733, "static_dielectric_constant": 10.989, "refractive_index": 1.9, "tauc_gap_ev": 4.771, "bulk_modulus_gpa": 150.787, "shear_modulus_gpa": 72.284, "electronic_dielectric_constant": 3.516, "hse06_gap_between_levels_at_gamma_ev": 4.244, "failures": [], "structure_from_the_learned_potential": {"cubic_cell_side_angstrom": 10.335, "positions_angstrom": {"Al": [[5.764, 3.822, 6.957], [1.149, 1.907, 9.919], [9.006, 9.802, 2.942], [3.086, 1.998, 7.709], [6.763, 5.001, 3.913], [2.705, 7.252, 6.99], [2.762, 9.575, 8.897], [7.098, 6.516, 6.402], [6.192, 5.382, 8.984], [3.055, 4.507, 8.314], [8.436, 1.21, 0.521], [2.433, 6.973, 9.908], [8.728, 3.117, 2.079], [4.359, 1.569, 5.462], [4.42, 9.808, 3.088], [9.915, 8.253, 5.964], [1.355, 3.287, 2.48], [6.389, 3.577, 0.909], [1.384, 0.608, 2.508], [1.471, 8.403, 3.426], [5.335, 9.097, 5.912], [4.193, 4.036, 3.188], [1.925, 5.963, 4.488], [10.208, 5.485, 6.378], [2.211, 9.775, 5.991], [5.581, 8.252, 8.795], [4.449, 6.967, 4.457], [6.483, 9.546, 1.095], [9.745, 5.581, 3.383], [10.312, 5.001, 0.295], [7.492, 7.908, 3.954], [0.378, 8.297, 0.607], [8.653, 6.96, 8.599], [8.991, 9.874, 9.026]], "Hf": [[4.015, 1.763, 0.571], [8.883, 3.352, 8.662], [5.101, 6.64, 1.533], [6.547, 1.675, 3.367], [6.099, 1.06, 8.573], [1.083, 2.734, 5.618], [8.533, 0.515, 6.059]], "N": [[4.991, 2.155, 7.092], [7.412, 10.288, 9.995], [1.948, 1.883, 1.271], [2.657, 1.196, 5.99], [7.073, 3.553, 2.766], [0.316, 9.379, 2.154], [8.942, 6.74, 6.722], [8.662, 9.208, 4.712], [5.32, 0.53, 1.888], [10.161, 4.29, 2.06], [5.107, 5.577, 3.345], [8.512, 1.2, 2.388], [8.165, 3.011, 0.309], [6.771, 6.944, 8.28], [8.095, 6.192, 3.699], [6.137, 7.626, 5.265]], "O": [[0.843, 6.547, 0.47], [5.05, 8.205, 2.898], [9.939, 0.853, 9.884], [0.957, 1.988, 3.655], [8.02, 1.523, 7.889], [5.139, 0.1, 4.688], [9.083, 5.43, 9.403], [1.971, 8.701, 10.231], [7.258, 1.709, 5.168], [7.584, 8.848, 2.343], [3.64, 8.634, 5.84], [4.76, 4.884, 8.05], [3.524, 6.175, 0.624], [10.033, 3.876, 7.054], [10.216, 1.366, 6.133], [0.433, 3.513, 9.697], [0.933, 9.113, 5.004], [4.742, 2.666, 4.164], [5.707, 2.445, 9.966], [4.6, 3.4, 1.594], [5.917, 9.574, 7.511], [6.224, 5.28, 0.389], [3.13, 3.014, 9.316], [2.396, 3.559, 6.974], [1.982, 0.907, 8.709], [4.29, 0.242, 9.411], [6.539, 4.855, 5.737], [2.85, 7.267, 3.623], [2.468, 4.328, 3.422], [1.095, 6.784, 6.099], [3.842, 7.962, 8.566], [1.841, 8.908, 7.499], [3.424, 6.046, 5.712], [5.7, 8.196, 0.253], [9.409, 8.251, 9.695], [9.226, 9.383, 7.357], [2.685, 9.926, 3.157], [7.096, 4.091, 8.144], [0.546, 6.858, 3.465], [0.363, 4.714, 4.797], [2.214, 6.039, 8.412]]}}, "structure_relaxed_by_dft": {"cubic_cell_side_angstrom": 10.329, "positions_angstrom": {"Al": [[5.764, 3.823, 6.955], [1.153, 1.917, 9.909], [9.006, 9.797, 2.945], [3.088, 2.003, 7.701], [6.765, 4.994, 3.908], [2.699, 7.253, 6.979], [2.756, 9.575, 8.889], [7.09, 6.518, 6.408], [6.187, 5.383, 8.989], [3.05, 4.512, 8.309], [8.429, 1.208, 0.525], [2.447, 6.981, 9.889], [8.721, 3.114, 2.077], [4.37, 1.571, 5.459], [4.42, 9.799, 3.089], [9.9, 8.245, 5.956], [1.348, 3.288, 2.479], [6.386, 3.573, 0.914], [1.387, 0.61, 2.51], [1.476, 8.399, 3.423], [5.328, 9.093, 5.91], [4.186, 4.027, 3.189], [1.929, 5.962, 4.483], [10.199, 5.477, 6.376], [2.194, 9.776, 5.991], [5.572, 8.25, 8.791], [4.456, 6.957, 4.451], [6.471, 9.535, 1.092], [9.744, 5.579, 3.373], [10.311, 5.006, 0.292], [7.474, 7.902, 3.939], [0.385, 8.292, 0.616], [8.651, 6.959, 8.601], [8.989, 9.868, 9.028]], "Hf": [[4.006, 1.771, 0.566], [8.874, 3.346, 8.662], [5.099, 6.632, 1.535], [6.555, 1.657, 3.363], [6.099, 1.06, 8.574], [1.079, 2.741, 5.616], [8.525, 0.507, 6.064]], "N": [[4.986, 2.156, 7.096], [7.406, 10.279, 9.99], [1.942, 1.89, 1.273], [2.663, 1.2, 5.983], [7.069, 3.546, 2.766], [0.323, 9.376, 2.157], [8.934, 6.737, 6.723], [8.649, 9.197, 4.71], [5.323, 0.528, 1.884], [10.153, 4.291, 2.051], [5.108, 5.567, 3.34], [8.509, 1.199, 2.394], [8.151, 2.999, 0.311], [6.77, 6.945, 8.279], [8.09, 6.194, 3.671], [6.131, 7.618, 5.261]], "O": [[0.853, 6.546, 0.46], [5.064, 8.199, 2.898], [9.933, 0.869, 9.873], [0.956, 1.988, 3.654], [8.021, 1.524, 7.89], [5.143, 0.099, 4.682], [9.075, 5.428, 9.402], [1.979, 8.707, 10.235], [7.229, 1.691, 5.183], [7.584, 8.852, 2.335], [3.631, 8.639, 5.856], [4.757, 4.884, 8.054], [3.535, 6.154, 0.595], [10.03, 3.857, 7.039], [10.221, 1.337, 6.093], [0.435, 3.523, 9.691], [0.933, 9.094, 5.003], [4.742, 2.665, 4.16], [5.699, 2.446, 9.959], [4.597, 3.39, 1.597], [5.919, 9.567, 7.507], [6.228, 5.28, 0.4], [3.12, 3.018, 9.314], [2.394, 3.563, 6.97], [1.984, 0.913, 8.701], [4.29, 0.237, 9.401], [6.541, 4.855, 5.732], [2.86, 7.269, 3.619], [2.463, 4.324, 3.43], [1.094, 6.77, 6.086], [3.829, 7.953, 8.567], [1.824, 8.902, 7.498], [3.428, 6.049, 5.711], [5.684, 8.189, 0.251], [9.407, 8.247, 9.699], [9.206, 9.372, 7.361], [2.686, 9.924, 3.157], [7.093, 4.096, 8.145], [0.557, 6.85, 3.457], [0.356, 4.705, 4.789], [2.201, 6.041, 8.398]]}}, "run_times": ["melt and quench on the learned potential PET-MAD-S 1.6 (with VASP's single points, to correct its pressure), 6 runs (98 atoms): 2,762 to 4,802 s each on 4 vCPUs (AMD EPYC, Intel Xeon).", "r²SCAN+rVV10 relaxation in VASP, 6 runs (98 atoms): 204 to 632 s each on 16 vCPUs (AMD EPYC, Intel Xeon).", "r²SCAN response to a field in VASP, 4 runs (98 atoms): 927 to 2,098 s each on 16 vCPUs (AMD EPYC).", "r²SCAN+rVV10 force constants in VASP, 4 runs (98 atoms): 449 to 868 s each on 16 vCPUs (AMD EPYC).", "r²SCAN+rVV10 elastic constants in VASP, 6 runs (98 atoms): 672 to 856 s each on 16 vCPUs (AMD EPYC, Intel Xeon).", "HSE06 levels in VASP, 4 runs (98 atoms): 122 to 303 s each on 16 vCPUs (AMD EPYC, Intel Xeon).", "r²SCAN optical spectrum in VASP, 4 runs (98 atoms): 429 to 841 s each on 16 vCPUs (AMD EPYC)."]}